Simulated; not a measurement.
{"material": "amorphous Si₃₇Se₆₃", "family": "selector and phase-change alloys", "design": {"base": "Se", "second": "Si", "second_percent": 37, "third": null, "third_percent": 0, "fourth": null, "fourth_percent": 0}, "nominal_atomic_percent": {"Se": 63.0, "Si": 37.0}, "method": "One cell of this glass, which learned potentials quenched from the melt and DFT then relaxed. One cell's values scatter about the glass's. The melts were cooled under a load, which was chosen to bring six trial glasses near their measured densities. So fast a quench leaves more disorder than a real glass has, and the composition may really crystallise or unmix. VASP then calculated the cells in r²SCAN+rVV10 at one k-point, without spin. A cell counts as relaxed if no force is over 0.15 eV/Å. A learned potential proposes how the ions follow a strain or a field, and directions in which it slides are pinned. That can leave one cell's modulus a fifth too high. The moduli are Voigt's averages, an upper bound. Neighbours are counted within 0.4 Å of the sum of their covalent radii but not across four-membered rings, and their means are over the atoms. The mean bond length averages each kind of bond's median. The formation energy is from the elements' crystals and molecules, whose runs had their own cutoff and k-meshes, with no correction. The electrons' responses are plain r²SCAN's. The spectrum is of independent electrons on a finer mesh, with the empty bands raised by HSE06's shift. Tauc's line is fitted where α is 100,000 to 400,000 per cm. The index is at 1550 nm, from that spectrum alone. The index leaves out the defects' absorption, below the Tauc gap or under 0.25 eV in r²SCAN. A nearly gapless cell's index can be a fifth from the others'.", "check_against_measurements": {"summary": "Against measurements on chalcogenide films and glasses, this method's mean error, and its root-mean-square error in a change, were: density 3% low and 4% (32 cases, and 1 with no value); Young's modulus 14% low and 20% (32 cases); index 7% high and 11% (18 cases); dielectric constant κ 4% high and 24% (8 cases, and 2 with no value); Tauc gap 22% low and 29% (27 cases). Over amorphous materials of all sorts, they were 1% high and 2% for 50 bond lengths, and 1% high and 13% for 53 coordination numbers. Between like materials the Tauc gap did no better than predicting no change. There were too few cases to judge dielectric constant κ. No formation energy or thermal conductivity was compared.", "properties": {"density": {"bar": "met", "least_change_taken_as_resolved": "10%"}, "Young's modulus": {"bar": "missed, with an error in a change of 20%, against a bar of 13% and 44% for predicting no change", "least_change_taken_as_resolved": "22%"}, "refractive index": {"bar": "missed, with an error in a change of 11%, against a bar of 3.5% and 22% for predicting no change", "least_change_taken_as_resolved": "13%"}, "mean bond length": {"bar": "missed, with an error in a change of 2.7% among films, against a bar of 2% and 22% for predicting no change", "least_change_taken_as_resolved": "4%"}, "mean coordination number": {"bar": "missed, with an error in a change of 13% (15% among films), against a bar of 10% and 69% for predicting no change", "least_change_taken_as_resolved": "17%"}}, "failed": {"Tauc gap, between like materials": "an error in a change of 29%, against a bar of 9% and 24% for predicting no change"}}, "atoms_in_the_cell": {"Se": 63, "Si": 37}, "density_g_per_cm3": 3.202, "youngs_modulus_gpa": 14.133, "mean_coordination": 2.74, "mean_bond_length_angstrom": 2.294, "formation_energy_ev_per_atom": -0.372, "bulk_modulus_gpa": 11.954, "shear_modulus_gpa": 5.424, "failures": [], "structure_from_the_learned_potential": {"cubic_cell_side_angstrom": 14.503, "positions_angstrom": {"Se": [[12.468, 12.571, 8.409], [1.711, 2.43, 7.385], [5.714, 12.598, 0.156], [10.513, 12.672, 3.534], [9.192, 12.097, 0.207], [9.18, 8.226, 5.829], [9.366, 5.497, 8.457], [6.819, 9.061, 0.025], [9.355, 12.954, 6.99], [12.722, 10.217, 5.662], [7.863, 1.572, 7.203], [4.038, 0.86, 2.237], [9.26, 5.864, 0.401], [3.484, 7.904, 9.382], [4.65, 0.576, 9.019], [6.334, 5.702, 6.165], [13.881, 11.258, 2.585], [14.407, 7.624, 3.218], [5.279, 9.021, 5.714], [0.974, 14.289, 4.68], [10.563, 9.137, 13.364], [11.089, 1.201, 5.414], [11.601, 5.784, 12.273], [5.814, 3.956, 0.569], [14.425, 9.366, 10.003], [1.889, 12.126, 11.707], [10.712, 1.284, 9.393], [14.386, 0.482, 10.056], [7.448, 14.447, 3.891], [4.867, 1.743, 5.523], [12.488, 0.068, 0.914], [7.29, 10.841, 3.288], [12.593, 3.88, 7.713], [3.676, 0.238, 13.057], [1.931, 9.627, 5.285], [7.886, 10.947, 11.484], [1.322, 6.172, 6.579], [1.774, 12.814, 1.04], [1.609, 12.167, 7.85], [4.384, 4.399, 8.683], [1.915, 8.428, 12.745], [4.432, 5.909, 12.252], [1.071, 5.635, 10.423], [1.917, 3.34, 0.323], [3.395, 4.163, 3.543], [7.973, 7.06, 11.746], [7.3, 6.924, 3.036], [13.785, 10.779, 13.653], [3.451, 6.76, 1.192], [12.475, 4.021, 1.091], [5.924, 12.521, 6.856], [6.292, 2.668, 11.418], [2.352, 2.634, 11.045], [13.717, 3.768, 4.41], [6.96, 8.491, 8.774], [9.696, 4.526, 4.838], [12.221, 6.928, 6.18], [10.188, 2.426, 13.471], [10.607, 9.301, 2.564], [10.384, 8.947, 9.398], [13.877, 1.957, 12.831], [3.941, 9.956, 2.136], [11.636, 13.452, 12.067]], "Si": [[8.214, 6.291, 5.021], [5.028, 3.797, 12.94], [4.101, 10.386, 4.351], [3.678, 4.472, 1.292], [14.354, 9.726, 4.15], [0.636, 12.642, 13.533], [8.554, 10.233, 13.548], [12.266, 14.181, 10.018], [12.241, 2.094, 14.421], [5.546, 7.066, 4.503], [8.369, 8.945, 10.506], [9.921, 0.612, 7.375], [5.164, 0.025, 4.022], [1.688, 7.312, 4.603], [3.798, 13.777, 0.601], [3.431, 0.936, 7.105], [6.014, 10.705, 1.414], [13.761, 5.27, 6.127], [0.228, 0.879, 6.551], [0.711, 10.192, 11.999], [9.323, 11.177, 2.288], [8.98, 7.76, 8.047], [12.961, 2.275, 5.997], [14.446, 13.704, 8.164], [9.841, 7.025, 13.024], [4.429, 2.569, 10.067], [10.783, 5.24, 6.715], [3.173, 2.47, 13.155], [1.527, 7.857, 10.572], [7.512, 14.054, 6.167], [2.508, 13.489, 6.204], [13.419, 14.269, 13.315], [3.37, 5.759, 10.205], [3.552, 6.435, 3.448], [4.381, 12.61, 5.151], [10.865, 4.527, 14.046], [11.868, 10.878, 3.623]]}}, "structure_relaxed_by_dft": {"cubic_cell_side_angstrom": 14.611, "positions_angstrom": {"Se": [[12.822, 12.672, 8.455], [2.033, 2.411, 7.534], [5.524, 12.55, 14.565], [10.432, 12.82, 3.472], [9.161, 12.149, 0.061], [9.071, 8.354, 5.727], [9.068, 5.337, 8.016], [6.724, 9.138, 14.473], [9.626, 13.009, 6.971], [12.612, 10.256, 5.668], [8.186, 1.552, 7.131], [4.254, 0.846, 2.241], [9.147, 5.78, 0.367], [3.581, 8.032, 9.58], [5.047, 0.761, 9.082], [6.267, 5.831, 5.994], [13.857, 11.56, 2.733], [14.379, 7.841, 3.237], [5.163, 9.151, 5.742], [1.296, 14.43, 4.831], [10.517, 9.085, 13.548], [11.641, 1.001, 5.67], [11.6, 5.792, 12.454], [5.724, 4.113, 0.713], [14.589, 9.448, 10.223], [1.827, 12.241, 11.967], [10.825, 1.11, 9.551], [14.581, 0.568, 10.142], [7.611, 14.536, 3.856], [5.119, 1.794, 5.505], [12.404, 14.6, 0.904], [7.235, 10.997, 3.151], [13.491, 3.808, 8.133], [3.624, 0.274, 13.186], [1.827, 9.828, 5.296], [8.054, 10.895, 11.408], [1.132, 6.47, 6.691], [1.748, 13.075, 1.199], [1.894, 12.402, 8.067], [4.608, 4.558, 8.876], [2.008, 8.528, 12.929], [4.467, 5.996, 12.47], [1.197, 5.714, 10.553], [1.89, 3.32, 0.344], [3.257, 4.265, 3.639], [7.962, 7.059, 11.797], [7.004, 7.261, 2.889], [13.965, 10.761, 13.987], [3.169, 6.805, 1.242], [12.431, 3.949, 1.142], [6.205, 12.583, 6.822], [6.373, 2.781, 11.696], [2.482, 2.665, 11.124], [13.867, 3.806, 4.612], [6.951, 8.447, 8.763], [9.506, 4.854, 4.213], [12.014, 6.686, 6.23], [10.229, 2.395, 13.528], [10.604, 9.464, 2.523], [10.399, 8.669, 9.282], [13.957, 1.852, 13.017], [3.892, 10.021, 2.156], [11.881, 13.371, 12.101]], "Si": [[8.119, 6.485, 4.754], [5.03, 3.888, 13.168], [4.047, 10.526, 4.367], [3.548, 4.547, 1.387], [14.324, 9.915, 4.189], [0.605, 12.697, 13.825], [8.538, 10.244, 13.542], [12.506, 14.244, 10.087], [12.246, 2.042, 14.537], [5.365, 7.221, 4.443], [8.433, 8.846, 10.422], [10.233, 0.565, 7.424], [5.343, 0.017, 4.063], [1.499, 7.479, 4.684], [3.802, 13.902, 0.621], [3.771, 0.992, 7.18], [5.936, 10.751, 1.309], [13.733, 5.293, 6.373], [0.477, 0.947, 6.649], [0.726, 10.254, 12.244], [9.294, 11.31, 2.184], [8.911, 7.583, 7.865], [13.321, 2.406, 6.323], [0.151, 13.889, 8.258], [9.78, 6.987, 13.132], [4.605, 2.687, 10.209], [10.634, 4.666, 6.335], [3.2, 2.511, 13.292], [1.612, 7.946, 10.752], [7.808, 14.123, 6.136], [2.808, 13.636, 6.365], [13.491, 14.275, 13.494], [3.498, 5.875, 10.369], [3.328, 6.555, 3.506], [4.575, 12.702, 5.205], [10.84, 4.497, 14.187], [11.812, 11.039, 3.655]]}}, "run_times": ["melt and quench on a learned NEP in LAMMPS, and an anneal on PET-MAD-S 1.6, 6 runs (100 atoms): 943 to 1,145 s each on 4 vCPUs (AMD EPYC).", "r²SCAN+rVV10 relaxation in VASP, 6 runs (100 atoms): 850 to 2,747 s each on 16 vCPUs (AMD EPYC, Intel Xeon).", "r²SCAN response to a field in VASP, 4 runs (100 atoms): 1,363 to 1,829 s each on 16 vCPUs (AMD EPYC, Intel Xeon).", "r²SCAN+rVV10 force constants in VASP, 4 runs (100 atoms): 411 to 628 s each on 16 vCPUs (AMD EPYC).", "r²SCAN+rVV10 elastic constants in VASP, 6 runs (100 atoms): 786 to 1,444 s each on 16 vCPUs (AMD EPYC, Intel Xeon).", "HSE06 levels in VASP, 4 runs (100 atoms): 146 to 192 s each on 16 vCPUs (AMD EPYC, Intel Xeon).", "r²SCAN optical spectrum in VASP, 4 runs (100 atoms): 382 to 732 s each on 16 vCPUs (AMD EPYC, Intel Xeon)."]}